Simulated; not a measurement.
{"formula": "TlNpTaO6", "space_group": "Imma", "property": "Mössbauer parameters", "of": {"nucleus": "237Np"}, "method": {"name": "r²SCAN", "program": "dft", "known_error": "In our tests its isomer shifts missed 6 measured ones by 6 mm/s on average, of a range of 92."}, "notes": ["The parameters are for atoms at rest. They are calculated with harder PAW data than usual. Velocities are for the γ ray of 59.54 keV. They are calculated without the U, on the structure and in the magnetic order that r²SCAN+U gave. The coupling is eQVzz, for the ground level's tabulated quadrupole moment Q of +3886 mb (Stone, IAEA, INDC(NDS)-0833, 2021).", "The isomer shift is against NpAl₂, from the density at the nucleus by a straight line that is fitted to the measured shifts of 6 sites. So few sites, of which only one is in a metal, make the known error itself unsure. The one of Np(VI) was missed by 16 mm/s when it was left out of the fit. We haven't compared this nucleus's calculated couplings with measured ones.", "Spin–orbit coupling is left out, which can move the gradients at and beside Tl, Np and Ta. In our tests it moved some heavy elements' by next to nothing, and Bi's in Bi₂Se₃ by over half.", "The gradients are those of the magnetic state, whose order, uneven filling of the orbitals or slight distortion can give a site a gradient or an asymmetry that the structure's symmetry forbids.", "The line was fitted to shifts from −57 to +35 mm/s, so one outside that range may be further off.", "The remaining notes are on the crystal's structure and ground state.", "The ground state's moments on neptunium are the spins alone, without the orbital moments that spin–orbit coupling brings. The real moments on neptunium, and their order, may be quite different, or they may vanish.", "With spin–orbit coupling a gap in r²SCAN+U is usually too narrow, so it needn't be nearer the real one than the gap without.", "r²SCAN+U can choose the wrong magnetic order, or give one to a crystal that really has none."], "caution": "The crystal's structure or ground state is in some doubt; see the notes after the results.", "structure": {"cell": {"a": 7.426, "b": 7.793, "c": 10.687}, "sites": [["Tl", "4e", 0, 0.25, 0.5625], ["Np", "4a", 0, 0, 0], ["Ta", "4c", 0.25, 0.25, 0.25], ["O", "4e", 0, 0.25, 0.3085], ["O", "4e", 0, 0.25, 0.9302], ["O", "16j", 0.1969, 0.0697, 0.1239]], "relaxed_in": "r²SCAN+U (U = 1 eV on Np)", "starting_structure": "a calculated one from the Alexandria database"}, "values": {"sites": {"Np": {"isomer_shift_mm_per_s": -63, "quadrupole_coupling_mm_per_s": null}}}, "ground_state": {"method": "r²SCAN+U", "program": "dft", "energy_above_hull_meV_per_atom": 58, "magnetic_order": "antiferromagnetic"}, "notes_on_the_results": {"notes": ["At Np the calculation gives a quadrupole coupling eQVzz of +16.30 mm/s, from Vzz = +8.33 along c and η = 0.95, with Vzz in 10²¹ V/m².", "No quadrupole coupling is given as a value, since the f shell may be partly filled, and this calculation can't be relied on for which of its orbitals are filled.", "No hyperfine field is given, since at Np it usually comes mostly from the 5f electrons' orbital moment, which needs spin–orbit coupling.", "The remaining notes are on the crystal's structure and ground state.", "The electrons with a U may settle in several states, and this is the lowest that a search found in this cell.", "The ground state's band edges weren't searched for again with spin–orbit coupling, so its gap with that may be too wide."]}, "run_times": {"this_property": ["r²SCAN single point, 2 runs (36 atoms, spin-polarised): 35 s (3×3×3 k-mesh) and 61 s (72 k-points) on 16 vCPUs (Intel Xeon).", "r²SCAN single point with electric field gradients (36 atoms, 72 k-points, spin-polarised, 800 eV cutoff): 5.8 min on 16 vCPUs (Intel Xeon).", "Together these used 2.0 vCPU-hours."]}}